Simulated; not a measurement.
{"formula": "CsNbSBr4", "space_group": "C2", "property": "Bader charges", "method": {"name": "r²SCAN+rVV10, with Bader's analysis of the density", "program": "our DFT code", "known_error": "In our tests on over 100 crystals, our DFT code's and VASP's mean charges of an element differed by 0.01 e in the median, and by about 0.3 e at most, in perchlorates, where our DFT code's match a calculation with all the electrons."}, "notes": ["A Bader charge is not an oxidation state: in a salt it's usually smaller, and in an alloy it also counts how the atoms share the space.", "Our own script averages the atoms' charges, and gives any maximum of the density on a bond between two like atoms of a non-metal or metalloid to those atoms.", "The remaining notes are on the crystal's structure and ground state.", "The gap of a halide in r²SCAN+rVV10 is typically 25 to 35% too narrow, by our tests."], "caution": "The crystal's structure or ground state is in some doubt; see the notes after the results.", "values": {"mean_charges_e": {"Cs": 0.86, "Nb": 2.04, "S": -0.68, "Br": -0.55}, "mean_basin_volumes_Å3": {"Cs": 36.7, "Nb": 12.9, "S": 31.1, "Br": 36.2}}, "structure": {"cell": {"a": 11.919, "b": 5.409, "c": 7.453, "beta": 110.03}, "sites": [["Cs", "2a", 0, 0, 0], ["Nb", "2b", 0, 0.4113, 0.5], ["S", "2b", 0, 0.0142, 0.5], ["Br", "4c", 0.152, 0.5076, 0.3429], ["Br", "4c", 0.1605, 0.5091, 0.8207]], "relaxed_in": "r²SCAN+rVV10", "starting_structure": "a calculated one, made by putting other elements into a structure from the Materials Project or the Crystallography Open Database and relaxing it with the learned potential PET-OMat"}, "ground_state": {"method": "r²SCAN+rVV10", "program": "our DFT code", "energy_above_hull_meV_per_atom": 27, "magnetic_order": "none"}, "notes_on_the_results": {"notes": ["The remaining notes are on the crystal's structure and ground state.", "The crystal's strongest bonds, judged by their lengths, formed layers before its relaxation, and now form a three-dimensional network."]}, "run_times": {"this_property": ["Our DFT code, r²SCAN+rVV10 single point with Bader charges (7 atoms, 200 k-points): 45 s on 4 vCPUs (Intel Xeon)."]}}